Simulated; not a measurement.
{"formula": "Ag3Ni2F7", "space_group": "I4/mmm", "property": "orbital make-up of the electronic states", "method": {"name": "r²SCAN+U (U = 2.4 eV on Ni), with Löwdin's projections of the states", "program": "our DFT code", "known_error": "In our tests on eleven compounds of Cr to Ni, VASP's U, which acts on other orbitals than our DFT code's, gave the d states 1 to 9 points more of the valence edge, in one made the lowest empty state another band's, and moved the d states' centre up by up to 0.4 eV and the anion's p down by up to 0.6 in the five where those were compared, while another choice of orbitals often changes a share by 10 to 60% of itself."}, "notes": ["Our DFT code projects the states on free atoms' orbitals, made orthogonal by Löwdin's method, and our own script averages over energy, so counts and shares are approximate.", "A shell's centre is the mean energy of the middle 80% of its filled states, over all its element's atoms, and its marks are the means around their 10% and 90% points. Its count includes its share of the bonds, so a formally empty shell has one too.", "What a shell has below the lowest energy that is counted, as in the 2s bands of N, O and F, is left out, so its count can be short.", "Energies are from the valence-band top, and states are counted down to −12 eV. A shell may have gaps between its marks, so its centre is a mean and needn't be a level. Weight in a distant band can pull a mark far out, and the centre too.", "The U lowers the filled states of the shell that it acts on and raises the empty ones, so these figures depend on its size.", "The shares of the highest filled and the lowest empty state are means over any states that are degenerate with them. Those within 0.3 eV can differ, since a flatter band nearby can outweigh that state.", "The remaining notes are on the crystal's structure and ground state.", "In our tests on five chlorides and bromides, the gap in r²SCAN with a U was up to 1.5 eV too narrow. We have tested no fluoride, whose gap may be several eV too narrow.", "r²SCAN+U can choose the wrong magnetic order, or give one to a crystal that really has none."], "caution": "Some of these results are doubtful; see the notes after them.", "structure": {"cell": {"a": 3.945, "c": 19.953}, "sites": [["Ag", "2a", 0, 0, 0], ["Ag", "4e", 0, 0, 0.1868], ["Ni", "4e", 0, 0, 0.4003], ["F", "2b", 0, 0, 0.5], ["F", "4e", 0, 0, 0.3011], ["F", "8g", 0, 0.5, 0.0971]], "relaxed_in": "r²SCAN+U (U = 2.4 eV on Ni)", "starting_structure": "a calculated one from the Alexandria database"}, "values": {"filled_shells": {"Ag 4d": {"electrons_per_atom": 10.0, "centre_eV": -0.75, "lower_mark_eV": -2.1, "upper_mark_eV": -0.3}, "Ni 3d": {"electrons_per_atom": 8.1, "centre_eV": -2.15, "lower_mark_eV": -5.4, "upper_mark_eV": -0.7}, "F 2p": {"electrons_per_atom": 5.7, "centre_eV": -3.67, "lower_mark_eV": -5.6, "upper_mark_eV": -1.1}}, "shares_within_0.3_eV_of_the_valence_band_top_percent": {"Ag 4d": 73, "F 2p": 21, "Ni 3d": 5, "the rest": 1}, "shares_within_0.3_eV_of_the_conduction_band_bottom_percent": {"F 2p": 3, "Ag 4d": 1, "the rest": 95}, "shares_of_the_highest_filled_state_percent": {"Ag 4d": 68, "F 2p": 25, "Ni 3d": 6, "the rest": 1}, "shares_of_the_lowest_empty_state_percent": {"Ag 4d": 1, "F 2p": 1, "the rest": 98}}, "ground_state": {"method": "r²SCAN+U", "program": "our DFT code", "energy_above_hull_meV_per_atom": 33, "magnetic_order": "antiferromagnetic"}, "notes_on_the_results": {"notes": ["The rest of the states lies in shells that aren't named, such as most elements' outer s, or in no orbital, as between the atoms. At the conduction-band bottom it is so large that the named shells are a poor description. Most metals' empty p shells aren't projected on, so their neighbours' counts and shares take in part of that weight."]}, "run_times": {"this_property": ["Our DFT code, r²SCAN+U single point with density of states (24 atoms, 5×5×5 k-mesh, 1,210-point k-mesh for the density of states, spin-polarised): 2.5 min on 16 vCPUs (AMD EPYC)."]}}